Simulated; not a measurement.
{"formula": "Y4W2Al3C3", "space_group": "C2/c", "property": "relaxed structure and formation energy", "method": {"name": "r²SCAN", "program": "dft", "known_error": "On alloys and other crystals with few anions or none in our tests, it missed measured formation enthalpies by 0.05 eV per atom and volumes by 1.5% on average. Its competing phases and elements may have used any of our builds. Put on one zero, their energies agreed within 0.13 meV per atom in nine of ten, but about one magnetic run in fifty ended in another state."}, "notes": ["A learned potential took the relaxation's first steps, and DFT finished it. No distortion of lower symmetry was looked for, except any that an order of spins or orbitals brings, so the crystal may be unstable against one.", "The values with spin–orbit coupling rest on a further run, with no atom moved. All the others leave it out.", "The hull is built from a list of measured and predicted phases of these elements, in the same method. Most of those were relaxed by a learned potential and then loosely by DFT, which in a few left the potential's cell as it was.", "In our tests the cohesive energies of 22 transition metals missed by 0.4 eV per atom on average, and a compound carries its elements' errors in proportion.", "The states at the Fermi level are averaged over about 0.1 eV.", "A label such as Y1 counts that element's sites, in the structure's order.", "The formation energy is relative to hcp Y (ferromagnetic in r²SCAN, unlike the real metal; the moments lower that metal by about 40 meV per Y atom), bcc W, fcc Al and graphite.", "Our list of phases has no other structure of this formula, so none was compared."], "structure": {"cell": {"a": 10.202, "b": 5.982, "c": 14.336, "beta": 104.61}, "sites": [["Y", "8f", 0.1183, 0.0705, 0.1016], ["Y", "8f", 0.2078, 0.0915, 0.3982], ["W", "8f", 0.0641, 0.4111, 0.9287], ["Al", "4e", 0, 0.8289, 0.25], ["Al", "8f", 0.1246, 0.4582, 0.2463], ["C", "4c", 0.25, 0.25, 0], ["C", "8f", 0.0737, 0.2787, 0.4999]], "relaxed_in": "r²SCAN", "before_relaxation": {"source": "a calculated one from the Open Quantum Materials Database", "space_group": "C2/c", "cell": {"a": 10.215, "b": 5.987, "c": 14.388, "beta": 104.56}, "sites": [["Y", "8f", 0.1185, 0.0706, 0.1015], ["Y", "8f", 0.208, 0.0907, 0.3983], ["W", "8f", 0.0642, 0.4112, 0.9288], ["Al", "4e", 0, 0.8297, 0.25], ["Al", "8f", 0.1258, 0.4556, 0.2461], ["C", "4c", 0.25, 0.25, 0], ["C", "8f", 0.0741, 0.2772, 0.5]]}}, "values": {"formation_energy_eV_per_atom": -0.411, "energy_above_hull_meV_per_atom": 74, "cohesive_energy_eV_per_atom": 5.91, "band_gap_eV": 0.0, "states_at_fermi_level_per_eV_per_atom": 0.45, "unenhanced_sommerfeld_coefficient_mJ_per_K2_per_mol_of_atoms": 1.06, "density_g_per_cm3": 6.59, "volume_Å3_per_atom": 17.64, "magnetic_order": "none", "formation_energy_with_spin_orbit_eV_per_atom": -0.403, "band_gap_with_spin_orbit_eV": 0.0, "states_at_fermi_level_with_spin_orbit_per_eV_per_atom": 0.45, "dimensions_of_bonding": 3, "is_polar": false, "nearest_neighbours_Å": {"W–C": 2.09, "Y–C": 2.46, "Al–Al": 2.56}, "neighbours": {"Y1 and Y2": "3 C at 2.46 to 2.52 Å, 3 Al at 3.03 to 3.10 Å, 4 W at 3.13 to 3.59 Å and 5 Y at 3.33 to 3.59 Å", "W": "3 C (1 at 2.09, 1 at 2.11 and 1 at 2.14 Å), 3 Al (2 at 2.86 and 1 at 2.94 Å), 1 W at 2.89 Å and 8 Y at 3.13 to 3.59 Å", "Al1 and Al2": "2 Al at 2.56 to 2.57 Å (60° apart), 2 W at 2.86 to 2.94 Å and 4 Y at 3.03 to 3.10 Å", "C1": "2 W at 2.14 Å (180° apart) and 4 Y (2 at 2.46 and 2 at 2.48 Å) [CW₂Y₄ octahedron, angles 85 to 95°]", "C2": "2 W at 2.09 and 2.11 Å (87° apart) and 4 Y (2 at 2.46, 1 at 2.50 and 1 at 2.52 Å) [CW₂Y₄ octahedron, angles 84 to 103°]"}, "lowest_mixture_of_other_formulas": [{"formula": "Y2W2C3", "space_group": "C2/m", "share_of_atoms": 0.53, "formation_energy_eV_per_atom": -0.426, "structure_is_from": "OQMD"}, {"formula": "YAl2", "space_group": "Fd-3m", "share_of_atoms": 0.341, "formation_energy_eV_per_atom": -0.581, "structure_is_from": "the Materials Project"}, {"formula": "Y3AlC", "space_group": "Pm-3m", "share_of_atoms": 0.114, "formation_energy_eV_per_atom": -0.534, "structure_is_from": "the Materials Project"}, {"formula": "W", "share_of_atoms": 0.015}], "energy_above_that_mixture_meV_per_atom": 74}, "notes_on_the_results": {"notes": ["Through its 3 C, each Y shares edges with 2 Y and 1 W, and corners with 5 Y (Y–C–Y 84 to 180°) and 4 W. Through its 3 C, W shares edges with 2 Y and 1 W, and corners with 8 Y and 1 W (W–C–W 180°). That count leaves out Al.", "No lower state came from starting with parallel or opposed spins."]}, "run_times": {"relaxation_and_ground_state": ["The learned potential PET-MAD, first guess at the structure, which DFT may not use (24 atoms): 13 s on 4 vCPUs (Intel Xeon).", "r²SCAN single point (24 atoms, 24 k-points, spin-polarised): 33 s on 4 vCPUs (AMD EPYC).", "r²SCAN single point, 12 runs: from 8 s (24 atoms, 96 k-points, light settings) to 40 s (48 atoms, 50 k-points, spin-polarised, light settings) on 16 vCPUs, summing to 4.4 min.", "r²SCAN relaxation (24 atoms, 90 k-points, 6 steps): 23 s on 16 vCPUs (AMD EPYC).", "r²SCAN single point with band energies (24 atoms, 120 k-points, bands at 164 k-points): 31 s on 16 vCPUs (AMD EPYC).", "r²SCAN single point with density of states (24 atoms, 50 k-points, 400-point k-mesh for the density of states): 19 s on 16 vCPUs (AMD EPYC).", "r²SCAN+SOC single point with density of states (24 atoms, 50 k-points, 400-point k-mesh for the density of states): 67 s on 16 vCPUs (AMD EPYC).", "Together these used 1.9 vCPU-hours."]}}